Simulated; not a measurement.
{"formula": "HfMoN2", "space_group": "Pnma", "property": "orbital make-up of the electronic states", "method": {"name": "r²SCAN, with Löwdin's projections of the states", "program": "our DFT code", "known_error": "In our tests on 61 crystals, our DFT code and VASP agreed within 0.05 eV on a centre and 1 point on a share nine times in ten, but another choice of orbitals often changes a share by 10 to 60% of itself, and typically moves a centre by 0.1 eV, or by 0.3 for an early metal's d and 0.7 for a metal's p."}, "notes": ["Our DFT code projects the states on free atoms' orbitals, made orthogonal by Löwdin's method, and our own script averages over energy, so counts and shares are approximate.", "A shell's centre is the mean energy of the middle 80% of its filled states, over all its element's atoms, and its marks are the means around their 10% and 90% points. Its count includes its share of the bonds, so a formally empty shell has one too.", "What a shell has below the lowest energy that is counted, as in the 2s bands of N, O and F, is left out, so its count can be short.", "Energies are from the Fermi level, and states are counted down to −12 eV. A shell may have gaps between its marks, so its centre is a mean and needn't be a level. Weight in a distant band can pull a mark far out, and the centre too.", "Densities of states are of both spins, and are converged to about 5%, except beside narrow peaks and in dips. Those at the Fermi level are averaged over about 0.1 eV, so beside a steep edge they take in its tail.", "The rest of the states lies in shells that aren't named, such as most elements' outer s, or in no orbital, as between the atoms. Most metals' empty p shells aren't projected on, so their neighbours' counts and shares take in part of that weight.", "These states are calculated without spin–orbit coupling, which would split Hf 5d."], "values": {"filled_shells": {"Hf 5d": {"electrons_per_atom": 2.2, "centre_eV": -5.22, "lower_mark_eV": -7.8, "upper_mark_eV": -1.4}, "Mo 4d": {"electrons_per_atom": 4.6, "centre_eV": -4.12, "lower_mark_eV": -7.5, "upper_mark_eV": -0.9}, "N 2p": {"electrons_per_atom": 4.1, "centre_eV": -5.77, "lower_mark_eV": -7.8, "upper_mark_eV": -3.1}}, "states_at_the_fermi_level_per_eV_per_atom": 0.25, "mean_states_per_eV_per_atom_in_ranges_from_the_fermi_level": {"−1.5 to 0 eV": 0.19, "−0.3 to 0 eV": 0.28, "0 to 0.3 eV": 0.2, "0 to 1.5 eV": 0.37}, "shares_at_the_fermi_level_percent": {"Mo 4d": 52, "Hf 5d": 21, "N 2p": 18, "the rest": 9}, "states_at_the_fermi_level_per_eV_per_atom_of_its_element": {"Hf 5d": 0.22, "Mo 4d": 0.53, "N 2p": 0.089}}, "structure": {"cell": {"a": 5.481, "b": 3.025, "c": 10.459}, "sites": [["Hf", "4c", 0.0896, 0.25, 0.1521], ["Mo", "4c", 0.4297, 0.25, 0.9059], ["N", "4c", 0.1575, 0.25, 0.7564], ["N", "4c", 0.2809, 0.25, 0.5026]], "relaxed_in": "r²SCAN", "starting_structure": "a calculated one from the Alexandria database"}, "ground_state": {"method": "r²SCAN", "program": "our DFT code", "energy_above_hull_meV_per_atom": 15, "magnetic_order": "none"}, "notes_on_the_results": {"notes": ["Within 1.5 eV of the Fermi level the density of states, per eV and atom and averaged over about 0.1 eV, is highest (0.68) at the upper end of that range. Within 1.5 eV of the Fermi level it is lowest (0.069) at −1.15 eV."]}, "run_times": {"this_property": ["Our DFT code, r²SCAN single point with density of states (16 atoms, 336 k-points, 1,848-point k-mesh for the density of states): 37 s on 16 vCPUs (AMD EPYC)."]}}